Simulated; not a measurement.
{"formula": "YF3", "space_group": "Pm-3m", "property": "electric field gradients and quadrupole couplings", "method": {"name": "r²SCAN", "program": "dft", "known_error": "In our tests on 74 crystals, 83 quadrupole couplings of various elements lay typically 10% from the measured ones, and within 25% four times in five, though small ones can be far off."}, "notes": ["The gradients are for atoms at rest. Vzz is the tensor's principal value of largest size.", "The remaining notes are on the crystal's structure and ground state.", "A real form can lie above another if it is made at high pressure or temperature. DFT can also misrank two forms, as r²SCAN puts rutile above anatase, and hcp Co above bcc.", "The gap of a halide in r²SCAN is typically 25 to 35% too narrow, by our tests."], "structure": {"cell": {"a": 4.352}, "sites": [["Y", "1a", 0, 0, 0], ["F", "3d", 0.5, 0, 0]], "relaxed_in": "r²SCAN", "starting_structure": "a calculated one from the Alexandria database"}, "values": {"sites": {"Y": {"Vzz_1e21_V_per_m2": 0.0}, "F": {"Vzz_1e21_V_per_m2": 3.4, "asymmetry": 0.0, "Vzz_axis": "along ⟨100⟩ (towards a neighbouring Y)"}}}, "ground_state": {"method": "r²SCAN", "program": "dft", "energy_above_hull_meV_per_atom": 111, "magnetic_order": "none"}, "notes_on_the_results": {"notes": ["Among the atoms of F, Vzz lies along 3 different directions.", "By Löwdin's projections, F's p orbital along the axis of Vzz holds 1.84 electrons, and the two across it 1.90 each on average. These counts move charge from anions to cations, so they compare only between sites with like neighbours, and to about 0.03 electron. In our tests an imbalance of under 0.2 electron followed the gradient poorly.", "The remaining notes are on the crystal's structure and ground state.", "The crystal lies 111 meV per atom above another structure of this formula, a measured one (COD 4124705) in space group Pnma."]}, "run_times": {"this_property": ["r²SCAN single point with electric field gradients (4 atoms, 500 k-points): 3 s on 4 vCPUs (AMD EPYC).", "r²SCAN single point (4 atoms, 500 k-points): 3 s on 4 vCPUs (AMD EPYC).", "Together these used 24 vCPU-seconds."]}}